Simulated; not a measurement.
{"what": "The least recoil energy that knocks Si off a surface, as in sputtering and in the ion step of plasma atomic layer etching", "surface": "Si(111), with one H on each top Si atom", "kick": "It's given to the Si atom, along the outward normal.", "series": "Other records change the material, its ending, the modifier, its coverage, the kicked atoms or the angle.", "method": "Born–Oppenheimer molecular dynamics in plane-wave PAW DFT, with r²SCAN in VASP, a cutoff of 400 eV and no dipole correction. It has a shifted 2×2 mesh, Gaussian smearing of 0.08 eV, whose free energy it follows, and the PAW files H and Si.", "search": "The kicked atoms are given one common velocity, and the rest start still, at 0 K. Velocity Verlet moves them on VASP's forces, with no thermostat and a time step that keeps each move under about 0.1 Å. As bonds stretch, the electrons are solved again from spin-polarised starts, and a lower state is taken. A trial near the threshold then goes back to about where that state became the lower. The energy that it still gains is added to the outward motion of the kicked atoms and their ligands. A trial ends once the leading atom has turned back, or has come clear, with whatever it carries, by 2.5 Å more than the covalent radii's sum and at least 4 Å, or by 0.8 Å less once it's over the whole slab and pulled by under 0.2 eV/Å. One that does neither in 1.6 ps or 700 steps, or that nears the slab's next image, counts as not leaving. One that is clear counts as leaving if it has energy to spare. That is its kinetic energy along the normal, less the binding that remains and the numerical drift of the total energy, of which a hot molecule, or one with atoms that weren't kicked, is charged only its rise's share. The binding comes from the slab and the fragment calculated apart, each neutral and as it stands. Kicks are tried until one that takes it off and one that doesn't lie within 6%. That assumes that a stronger kick never does less, which can fail where the atom runs into others or can take them with it. Where that seemed likely, a weaker kick was tried too.", "limits": "This is one site and one direction, and counts only the first flight. What leaves is taken to be neutral, and the electrons stay in their lowest state that was found. Their total spin is free to change, which a real flight may be too quick for, and would then cost more. There are no vibrations, which would spread the threshold, and no spin–orbit coupling, which would lower it for a heavy open-shell atom. It isn't the ion energy at which sputtering begins, since an ion passes on only part of its energy, and that has to be turned outwards.", "check_against_measurements": "Three thresholds in r²SCAN were checked against electron-beam damage. A threshold's largest part is the energy to free an atom, which was checked by 24 elements' cohesive energies, without zero-point or spin–orbit terms. In r²SCAN those are a mean of 0.36 eV (6%) off, and the differences between elements 0.51 eV (25%), of which 94% have the right sign. The three thresholds meet the marks that were set beforehand, but those differences miss theirs, of 20%, so a comparison between elemental solids is rough. Si's own cohesive energy is 4.67 eV, 0.2% over its sublimation enthalpy at 298 K (CODATA, 1989). Its bonds to other elements weren't checked.", "slab": "H₁₈Si₅₄, over 115 Å². The slab was cut from the bulk crystal, with 3 bilayers and an H-capped back. The lowest bilayer and its H are held. Its lattice is r²SCAN+rVV10's, from our DFT code. Its free atoms were relaxed in r²SCAN in VASP, to a largest force of 0.03 eV/Å.", "threshold_in_r²SCAN": {"eV": 12.9, "between_eV": [12.59, 13.28], "found": "as the middle of those two kicks, to within 2.7%", "the_Si_leaves_just_above_it_as": "Si", "ratio_to_the_frozen_removal_energy": 1.4}, "the_kicked_atoms": {"about": "In r²SCAN, before the kick. Bonds are judged by distance, up to 1.25 times the covalent radii's sum, but none is counted between a compound's cations, and only one for an H on a non-metal.", "kicked_mass_Da": 28.1, "depth_of_the_Si_under_the_highest_atom_Å": 2.26, "bonds_to_the_rest_Å": {"Si–Si": [2.35, 2.35, 2.35, 2.35]}, "the_slab's_gap_on_these_k_points_eV": 1.46}, "frozen_removal_energy": {"about": "The energy to take the kicked atoms far away with every atom frozen, theirs and the slab's, as single points on the r²SCAN structure. The slab and the free atoms are each neutral, and each the lowest that a few starting spins led to. The other methods start from r²SCAN's electronic states, and only rVV10 has long-range dispersion. Nothing relaxes, so it's more than a desorption energy.", "eV": {"r²SCAN": 9.27, "r²SCAN+rVV10": 9.42, "PBEsol": 9.24, "RPBE": 8.4, "HSE06": 9.51}, "the_methods": "agree that it costs energy", "spread_eV": 1.12, "spread_%_of_r²SCAN's": 12.0, "moments_in_r²SCAN_μB": {"free Si": 2, "the slab that is left": 1.0}, "note": "A level of the slab's is partly filled, by the smearing or at only some k-points, so its moment isn't an isolated vacancy's."}, "trials_in_r²SCAN": [{"kick_eV": 12.59, "outcome": "the Si turned back", "after_fs": 184, "steps_calculated": 109, "highest_rise_Å": 5.03, "gained_by_changes_of_spin_state_eV": 0.06, "drift_of_the_total_energy_%_of_the_kick": 0.3}, {"kick_eV": 13.28, "outcome": "Si leaves", "after_fs": 122, "steps_calculated": 85, "highest_rise_Å": 5.65, "kinetic_energy_along_the_normal_eV": 0.59, "binding_that_remains_eV": 0.1, "spare_eV": 0.46, "gained_by_changes_of_spin_state_eV": 0.05, "drift_of_the_total_energy_%_of_the_kick": 0.2}], "the_slowest_flight_that_left": {"about": "In r²SCAN, after the kick of 13.28 eV. The rise, the kinetic energy and the pull are along the normal, for the centre of mass of the kicked atoms with any ligands that hung on them, less any that have broken away. Their moment is that within the PAW spheres, which hold only part of it.", "columns": ["fs", "rise_Å", "kinetic_energy_eV", "the_cell's_potential_energy_eV", "pull_back_eV_per_Å", "moment_μB"], "rows": [[5.74, 0.54, 12.02, 1.23, 3.49, 0.0], [11.88, 1.07, 10.29, 2.59, 2.78, 0.0], [17.35, 1.52, 9.23, 3.11, 2.19, 0.2], [24.35, 2.06, 7.81, 4.29, 3.09, 0.19], [30.72, 2.5, 6.54, 5.86, 2.72, 0.02], [39.22, 3.04, 4.93, 7.38, 3.33, 0.0], [49.03, 3.55, 3.18, 8.4, 3.29, 0.01], [60.52, 4.03, 2.02, 9.8, 1.8, 0.43], [75.92, 4.55, 1.34, 10.86, 1.04, 0.51], [93.03, 5.02, 0.9, 11.45, 0.81, 0.51], [115.03, 5.51, 0.62, 11.57, 0.32, 0.56]], "hardest_pull_eV_per_Å": 3.49, "at_a_rise_of_Å": 0.63, "as_Si_comes_clear": {"angle_from_the_normal_deg": 8, "kinetic_energy_of_its_sideways_motion_eV": 0.01, "kinetic_energy_of_the_slab_eV": 1.15, "largest_move_of_an_atom_of_the_slab_Å": 1.48}}, "least_energy_of_a_particle_that_could_give_the_kick": {"about": "By the kinematics of one elastic head-on collision, from the r²SCAN threshold. They hold only for one direct hit from behind the atom, as by an electron that has crossed a thin foil, and aren't thresholds for a plasma's ions.", "an_ion_eV": {"He": 29.6, "Ne": 13.3, "Ar": 13.3, "Kr": 17.2, "Xe": 22.3}, "an_electron_keV": 145.0}, "tests_of_the_method": {"The frozen removal energy in r²SCAN on a Γ-centred 3×3 mesh": {"eV": 9.24, "difference_eV": -0.03, "difference_%": -0.3}}, "structure": {"about": "In Å, with atoms counted from 0.", "cell": [[11.531, 0.0, 0.0], [-5.766, 9.986, 0.0], [0.0, 0.0, 24.0]], "symbols": ["Si", "Si", "Si", "Si", "Si", "Si", "Si", "Si", "Si", "Si", "Si", "Si", "Si", "Si", "Si", "Si", "Si", "Si", "Si", "Si", "Si", "Si", "Si", "Si", "Si", "Si", "Si", "Si", "Si", "Si", "Si", "Si", "Si", "Si", "Si", "Si", "Si", "Si", "Si", "Si", "Si", "Si", "Si", "Si", "Si", "Si", "Si", "Si", "Si", "Si", "Si", "Si", "Si", "Si", "H", "H", "H", "H", "H", "H", "H", "H", "H", "H", "H", "H", "H", "H", "H", "H", "H", "H"], "positions": [[1.922, 7.767, 3.496], [5.766, 1.11, 3.496], [3.844, 4.438, 3.496], [5.766, 7.767, 3.496], [9.609, 1.11, 3.496], [7.687, 4.438, 3.496], [-1.922, 7.767, 3.496], [1.922, 1.11, 3.496], [0.0, 4.438, 3.496], [0.0, 6.658, 4.28], [3.844, 0.0, 4.28], [1.922, 3.329, 4.28], [3.844, 6.658, 4.28], [7.687, 0.0, 4.28], [5.766, 3.329, 4.28], [-3.844, 6.658, 4.28], [0.0, 0.0, 4.28], [-1.922, 3.329, 4.28], [3.843, 6.658, 6.629], [7.687, 0.0, 6.629], [5.765, 3.329, 6.629], [-3.844, 6.657, 6.629], [-5.766, 9.986, 6.629], [-1.922, 3.329, 6.629], [0.0, 6.657, 6.629], [3.844, 0.0, 6.629], [1.922, 3.329, 6.629], [1.922, 5.548, 7.415], [0.0, 8.876, 7.415], [3.844, 2.219, 7.416], [5.765, 5.548, 7.415], [3.843, 8.877, 7.416], [7.687, 2.219, 7.415], [-1.922, 5.548, 7.416], [-3.844, 8.877, 7.415], [0.0, 2.219, 7.415], [5.765, 5.548, 9.766], [3.844, 8.877, 9.767], [7.687, 2.219, 9.766], [-1.922, 5.548, 9.767], [-3.844, 8.877, 9.766], [0.0, 2.219, 9.766], [1.922, 5.548, 9.767], [0.0, 8.876, 9.766], [3.844, 2.219, 9.767], [3.844, 4.438, 10.528], [1.922, 7.767, 10.528], [5.765, 1.109, 10.528], [7.686, 4.438, 10.528], [5.765, 7.767, 10.528], [9.609, 1.11, 10.528], [0.0, 4.438, 10.528], [-1.922, 7.767, 10.528], [1.921, 1.11, 10.528], [1.922, 7.767, 2.0], [5.766, 1.11, 2.0], [3.844, 4.438, 2.0], [5.766, 7.767, 2.0], [9.609, 1.11, 2.0], [7.687, 4.438, 2.0], [-1.922, 7.767, 2.0], [1.922, 1.11, 2.0], [0.0, 4.438, 2.0], [3.844, 4.439, 12.024], [1.921, 7.767, 12.024], [5.766, 1.108, 12.023], [7.685, 4.438, 12.023], [5.766, 7.766, 12.023], [9.609, 1.11, 12.024], [0.0, 4.437, 12.024], [-1.922, 7.768, 12.024], [1.921, 1.11, 12.024]], "held_atoms": [0, 1, 2, 3, 4, 5, 6, 7, 8, 9, 10, 11, 12, 13, 14, 15, 16, 17, 54, 55, 56, 57, 58, 59, 60, 61, 62], "kicked_atoms": [36], "direction_of_the_kick": [0, 0, 1], "moves_of_over_0.2_Å_by_the_end_of_the_trial_at_13.28_eV": {"Si 27": [0.07, -0.04, 0.19], "Si 29": [-0.01, 0.09, 0.2], "Si 30": [0.0, 0.0, -0.27], "Si 31": [0.07, -0.04, 0.19], "Si 32": [-0.01, 0.1, 0.22], "Si 33": [-0.09, -0.04, 0.22], "Si 34": [-0.08, -0.04, 0.21], "Si 36": [0.14, -0.09, 5.65], "Si 38": [-0.01, 0.18, 0.21], "Si 39": [-0.17, -0.08, 0.21], "Si 40": [-0.07, -0.08, 0.17], "Si 44": [0.04, 0.1, 0.17], "Si 45": [-0.37, -0.21, 0.68], "Si 48": [0.36, -0.21, 0.85], "Si 49": [-0.01, 0.43, 0.68], "H 63": [-1.0, -0.57, 0.5], "H 66": [1.21, -0.7, 0.51], "H 67": [-0.02, 1.16, 0.5]}}, "run_times": ["r²SCAN relaxation in VASP (72 atoms): 165 s on 32 vCPUs (AMD EPYC).", "single point in VASP (r²SCAN), 5 runs (71 to 72 atoms): 54 to 488 s each on 32 vCPUs (AMD EPYC, Intel Xeon).", "single points of a free atom or molecule in VASP, in several spin states (r²SCAN) (1 atoms): 33 s on 16 vCPUs (AMD EPYC).", "a leg of a r²SCAN trajectory in VASP, 6 runs (72 atoms): 1,850 to 5,087 s each on 32 vCPUs (AMD EPYC, Intel Xeon).", "single points in VASP (r²SCAN, r²SCAN+rVV10, PBEsol, RPBE), 2 runs (71 to 72 atoms): 123 to 451 s each on 32 vCPUs (AMD EPYC).", "single points of a free atom or molecule in VASP, in several spin states (r²SCAN, r²SCAN+rVV10, PBEsol, RPBE) (1 atoms): 51 s on 16 vCPUs (AMD EPYC).", "r²SCAN single point in VASP, with Bader's charges by critic2 (72 atoms): 97 s on 32 vCPUs (AMD EPYC).", "single points in VASP (r²SCAN, HSE06), 2 runs (71 to 72 atoms): 644 to 1,350 s each on 32 vCPUs (AMD EPYC, Intel Xeon).", "single points of a free atom or molecule in VASP, in several spin states (r²SCAN, HSE06) (1 atoms): 46 s on 16 vCPUs (AMD EPYC)."]}